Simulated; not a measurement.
{"formula": "SrTe2", "space_group": "I4/mcm", "property": "Seebeck coefficient against doping and temperature", "of": {"carriers": "electrons"}, "method": {"name": "Boltzmann equation at a constant relaxation time, on HSE06's bands with spin–orbit coupling, as our own script fitted them to its levels and r²SCAN's", "program": "The DFT code and BoltzTraP2 26.3.1", "known_error": "In our tests on 16 doped crystals with gaps under 1 eV in r²SCAN, it missed 66 measured coefficients by 20 μV/K in the median, and nine in ten by under 70."}, "notes": ["BoltzTraP2 interpolated the bands from 403 k-points that symmetry leaves distinct, and misses further points near the edges by about 1 meV.", "Each mass is that of one parabolic band with as many electrons and the same conductivity or Seebeck coefficient. Those are of the electrons alone, and count the undoped crystal's own among them.", "The values without an axis are for grains of all orientations side by side.", "While one sign of carrier conducts, the coefficient depends on how the relaxation time changes with energy, and not on its length. The second set of values has scattering in proportion to the density of states, which in doped crystals missed measurements by more, nearly always falling short, and sometimes had the wrong sign.", "Doping only moves the Fermi level in the static crystal's bands, which is crude at 10²¹ per cm³. Phonon drag and polarons are left out, and whether the crystal can be so doped or so heated isn't calculated.", "The remaining notes are on the crystal's structure and ground state.", "Without spin–orbit coupling, a narrow gap in r²SCAN+rVV10 of a compound of Sb, Te, Hg or Tl can be too wide as well as too narrow."], "caution": "Some of these results are doubtful; see the notes after them.", "values": {"net_doping_per_cm3": [1e+18, 1e+19, 1e+20, 1e+21], "seebeck_coefficient_microvolt_per_K": {"300 K": [-589, -392, -209, -89], "600 K": [-707, -511, -317, -148], "900 K": [-398, -557, -369, -181]}, "seebeck_coefficient_with_scattering_by_density_of_states_microvolt_per_K": {"300 K": [-512, -316, -137, -30], "600 K": [-611, -425, -234, -94], "900 K": [336, -412, -306, -147]}, "seebeck_coefficient_by_axis_microvolt_per_K": {"a": {"300 K": [-590, -393, -210, -90], "600 K": [-709, -513, -319, -149], "900 K": [-408, -559, -370, -182]}, "c": {"300 K": [-570, -373, -188, -60], "600 K": [-670, -474, -280, -114], "900 K": [-202, -516, -334, -153]}}, "conductivity_over_relaxation_time_1e18_per_ohm_m_s": {"300 K": [0.067, 0.67, 6.5, 57], "600 K": [0.059, 0.59, 5.8, 53], "900 K": [0.094, 0.54, 5.3, 49]}, "conductivity_over_relaxation_time_by_axis_1e18_per_ohm_m_s": {"a": {"300 K": [0.094, 0.94, 9.2, 82], "600 K": [0.084, 0.84, 8.3, 76], "900 K": [0.13, 0.77, 7.6, 71]}, "c": {"300 K": [0.013, 0.13, 1.2, 7.5], "600 K": [0.009, 0.089, 0.85, 6.2], "900 K": [0.015, 0.068, 0.66, 5.4]}}, "undoped_seebeck_coefficient_microvolt_per_K": {"600 K": -10, "900 K": -19}, "undoped_seebeck_coefficient_with_scattering_by_density_of_states_microvolt_per_K": {"600 K": 649, "900 K": 444}, "undoped_seebeck_coefficient_by_axis_microvolt_per_K": {"a": {"600 K": -27, "900 K": -32}, "c": {"600 K": 210, "900 K": 174}}, "undoped_conductivity_over_relaxation_time_1e18_per_ohm_m_s": {"600 K": 0.0029, "900 K": 0.082}, "undoped_conductivity_over_relaxation_time_by_axis_1e18_per_ohm_m_s": {"a": {"600 K": 0.004, "900 K": 0.12}, "c": {"600 K": 0.00058, "900 K": 0.015}}, "undoped_carriers_of_each_sign_per_cm3": {"600 K": 2.2e+16, "900 K": 6.7e+17}, "fermi_level_above_the_conduction_band_bottom_eV": {"300 K": [-0.11, -0.05, 0.02, 0.14], "600 K": [-0.28, -0.16, -0.04, 0.12], "900 K": [-0.46, -0.31, -0.13, 0.08]}, "conductivity_mass_in_electron_masses": {"300 K": [0.42, 0.42, 0.43, 0.49], "600 K": [0.48, 0.48, 0.48, 0.53], "900 K": [0.53, 0.53, 0.54, 0.57]}, "seebeck_mass_in_electron_masses": {"300 K": [2.1, 2.1, 2.2, 3.1], "600 K": [2.6, 2.7, 2.7, 3.0], "900 K": [2.7, 2.7, 2.7, 2.7]}, "highest_power_factor_over_relaxation_time_1e10_W_per_m_K2_s": {"300 K": 45, "600 K": 120, "900 K": 160}, "doping_at_that_power_factor_per_cm3": {"300 K": 1e+21, "600 K": 1e+21, "900 K": 1e+21}, "seebeck_coefficient_at_that_power_factor_microvolt_per_K": {"300 K": -91, "600 K": -148, "900 K": -181}, "with_a_coefficient_of_at_least_100_microvolt_per_K": {"highest_power_factor_over_relaxation_time_1e10_W_per_m_K2_s": {"300 K": 45}, "doping_at_that_power_factor_per_cm3": {"300 K": 7e+20}, "seebeck_coefficient_at_that_power_factor_microvolt_per_K": {"300 K": -101}}, "gap_of_these_bands_eV": 0.84}, "structure": {"cell": {"a": 7.025, "c": 8.377}, "sites": [["Sr", "4a", 0, 0, 0.25], ["Te", "8h", 0.1403, 0.6403, 0]], "relaxed_in": "r²SCAN+rVV10", "starting_structure": "a calculated one, made by putting other elements into a structure from the Materials Project or the Crystallography Open Database and relaxing it with the learned potential PET-OMat"}, "ground_state": {"method": "r²SCAN+rVV10", "program": "dft", "energy_above_hull_meV_per_atom": 13, "magnetic_order": "none"}, "notes_on_the_results": {"notes": ["The bands are r²SCAN's, corrected by a fit to HSE06's own levels at 53 k-points. Near the edges the fit misses a point that is left out of it by about 5 meV, on average.", "The bands have a gap of 0.84 eV, against a gap of 0.50 eV in r²SCAN with spin–orbit coupling. HSE06 was made self-consistent on a thin k-mesh, which can widen a narrow gap by about 0.05 eV.", "Within 0.3 eV of their bottom, the conduction bands have minima at a point near k = (0.26, 0.26, 0) (4 valleys). Here k is in the reciprocal axes of the conventional cell. Valleys with a barrier of under 15 meV between them count as one.", "The undoped crystal's own electrons and holes change the coefficient by 10 μV/K or more up to 10¹⁸ per cm³ at 900 K, and the second set's often at heavier doping and lower temperature too. Those values hang on the gap, and on giving electrons and holes the same relaxation time.", "The undoped values hang on the gap, and the coefficient above all on the assumption that electrons and holes have the same relaxation time. At 600 and 900 K the two sets disagree even in its sign, so the bands alone don't settle it. At 600 K they hold only for a perfect crystal, since a real one's defects can outnumber so few carriers. At 300 K the gap is too wide for the sums to give them.", "The highest power factor is sought among the dopings of 10¹⁷ to 10²¹ per cm³ that give the coefficient the carriers' own sign, and leave the Fermi level within 0.5 eV of the gap. At 600 and 900 K it is still rising at one of those limits. At 300 K its coefficient is under 100 μV/K in size, so the carriers' own conduction of heat would leave a poor thermoelectric."]}, "run_times": {"this_property": ["r²SCAN single point, 2 runs (6 atoms): 5 s (75 k-points) and 11 s (192 k-points) on 4 vCPUs (AMD EPYC).", "r²SCAN single point with band energies, 3 runs (6 atoms, 5×5×5 k-mesh): from 7 s (bands at 30 k-points) to 18 s (bands at 67 k-points) on 4 vCPUs (AMD EPYC), summing to 34 s.", "r²SCAN+SOC single point with band energies, 6 runs (6 atoms, 5×5×5 k-mesh): from 7 s (bands at 12 k-points) to 29 s (bands at 151 k-points) on 16 vCPUs (AMD EPYC), summing to 1.7 min.", "r²SCAN+SOC single point with band energies (6 atoms, 5×5×5 k-mesh, bands at 5 k-points): 18 s on 4 vCPUs (AMD EPYC).", "Gaussian-process model of a hybrid's correction to the bands, 3 runs: 1 s each on 4 vCPUs (Intel Xeon), summing to 3 s.", "HSE06+SOC single point with band energies, 2 runs (6 atoms, 16 k-points, light settings): 66 s (bands at 20 k-points) and 75 s (bands at 28 k-points) on 16 vCPUs (AMD EPYC).", "BoltzTraP2, band interpolation and Boltzmann transport (6 atoms, 3 bands, 403 irreducible k-points): 8 s on 4 vCPUs (Intel Xeon).", "BoltzTraP2, band interpolation and search for valleys (6 atoms, 3 bands, 403 irreducible k-points): 8 s on 4 vCPUs (Intel Xeon).", "Together these used 71 vCPU-minutes."]}}